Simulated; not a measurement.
{"film": "amorphous In–Zn oxide (In:Zn = 1:1)", "defect": "one H in an oxygen vacancy", "method": "Plane-wave PAW DFT in VASP 6.6.1, with the potentials In_d, Ga_d_GW, Zn, O and H, at 450 eV, in a periodic amorphous cell of about 72 metal atoms, made self-consistent at the one k-point (¼, ¼, ¼). Each run begins with a rough one in PBEsol, which in a charged cell gives a BRMIX warning, as it starts from neutral atoms. Every run is a single point at a structure that r²SCAN relaxed in our DFT code, in a cell that a learned potential had quenched. A defect's structure is a minimum from a search about one site. It needn't be the lowest there, nor its charge the stable one. The cell has one defect for about 100 O, and a uniform background cancels any charge. Its O are matched to the perfect film's by the least movement, which also names any vacant site, and a distance from the defect is from the nearest of that site and its H. r²SCAN and LAK are meta-GGAs, and HSE06 is a screened hybrid. A quadrupole coupling, as NMR sees it, is C_Q = eQV_zz/h, where V_zz is the largest principal value in size of the electric field gradient at the nucleus, with the atoms at rest and no spin. η is that tensor's asymmetry, from 0 to 1, and near 1 the sign of C_Q means little. Q is 2.85783 for ²H, −25.58 for ¹⁷O, 772 for ¹¹⁵In, 107 for ⁷¹Ga and 122 for ⁶⁷Zn, in mb (Pyykkö, Mol. Phys. 116, 1328, 2018), the last good to 8%. The cores are frozen, so their polarisation is left out. The atoms described are any H, any hydroxyl's O, the nearest metal to any H on metal and, where electrons are trapped, the nearby metal or pair of metals whose spheres gain most s electrons in r²SCAN. Beside an H, those must also match the metals that hold the electrons in our DFT code. If that leaves no O or no metal, the most changed one is added, which is that within 4 Å whose 1s level the defect moves most, up or down. In, Ga and Zn count as bonded to O within 2.65, 2.35 and 2.5 Å, and to H within 2.45, 2.2 and 2.25, and H to O within 1.3.", "film's_making": "The film is modelled by 7 cubic, periodic and stoichiometric cells of 162 atoms, with no surface and no hydrogen of their own. A learned potential cooled each from a melt, at 10 K/ps from 1,900 to 700 K, at no pressure. 5 more of this film's cells were dropped for beginning to crystallise. r²SCAN relaxed the cells to zero pressure, though a cube keeps a shear stress of about 1 GPa, and aged them: it put a vacancy (neutral, and +2) or a proton at each O, or a hydride beside each metal atom, relaxed, undid that and relaxed again, and kept any form that was over 0.04 eV lower with no O–O or metal–metal bond. A wider search can still find lower ones. A sputtered or ALD film isn't made so, and its structure may differ.", "known_errors": "Against PySCF's r²SCAN with all electrons in 11 small molecules, the gradients at In, Ga and Zn were on average 10 to 12% too small with the usual potentials, and 2 to 4% with semicore ones, which free the next s and p shells. With either they were about 4% too small at O, and 3% too large at H. In four cells of amorphous InGaZnO₄, semicore potentials raised In's by 10%, Ga's by 9% and Zn's by 4%. No value here is corrected for that. In five defects' cells with the usual potentials, a cutoff of 600 eV or four k-points moved an element's in r²SCAN by under 1% on average. No larger cell was tried, and no second code has repeated a film.", "lab_check": "Against seven measured couplings of Zn, Ga and O in crystalline oxides and hydroxides, r²SCAN's median miss was 20%, which misses our bar of 15%, LAK's 20% and HSE06's 18%. r²SCAN's were 20 to 26% too small at three Ga, 43% at the one Zn, and up to 17% too large at three O. With semicore potentials, which we tried afterwards, its median miss was 18%. We found none at In or H, or in a film.", "series": "Quadrupole couplings: single H atoms in oxygen vacancies in amorphous In–Zn oxide (In:Zn = 1:1)", "cell": {"name": "cell 1, site 97", "atoms_with_no_defect": "In36 Zn36 O90", "side_Å": 12.82, "film's_density_g/cm³": 6.32}, "charge": "−1", "hydrogen_is": "H on metal", "metals_about_the_vacant_site_in_the_perfect_film": "In2Zn", "atoms_within_4_Å_of_the_defect_or_described_below,_by_their_numbers_in_this_cell,_xyz_in_Å": "the vacant site: 0.62 -0.29 -2.04; H 161: 0.00 0.00 0.00; In 21: 0.81 -1.80 -1.66; Zn 57: -1.04 0.78 -0.92; Zn 37: 0.75 1.10 1.19; In 34: 1.86 1.03 -2.20; O 90: 0.24 -2.55 0.31; O 82: 0.41 -0.07 2.60; O 151: 2.27 1.37 -0.10; O 79: -1.56 2.01 0.83; In 20: -0.79 -1.63 2.04; O 140: -1.35 -2.19 -2.14; O 92: -2.46 -0.77 1.01; O 102: -0.20 2.35 -1.76; O 78: 1.64 1.42 -4.25; O 158: -1.22 0.78 -4.21; O 160: -2.73 0.16 -1.62; O 117: 3.80 -0.07 -1.90; In 16: 0.42 -0.04 -5.22; Zn 43: -2.66 -1.71 -0.69; In 28: -2.30 -0.89 -3.56; O 81: 1.00 -3.52 -3.06; Zn 51: -0.66 2.54 -3.62; O 124: 1.12 2.93 1.83; Zn 38: 3.89 -1.96 -1.74; In 24: -3.50 1.11 0.70; O 145: 2.02 -1.29 -5.43; O 72: 2.77 -3.28 -0.79; In 25: -1.22 3.71 -0.35", "about_this_form": ["This form is a minimum in r²SCAN, but not in HSE06. Relaxing it in HSE06 in our DFT code led to another structure, with a move of 0.7 Å and a formation energy about 0.1 eV lower. All values here, HSE06's included, are at r²SCAN's structure.", "A wider search in r²SCAN has since found a lower form at this site and charge.", "In r²SCAN this form's highest filled level lies over the conduction edge or within 0.3 eV of it, so in a larger cell the band may take its electrons.", "Its H is bonded as at charge +1, and metals nearby trap the two further electrons. Except in Ga-rich films with no In, such forms nearly always lie over their site's form at +1 in HSE06, even with the Fermi level at the conduction edge."], "nuclei": [{"nucleus": "²H of atom 161", "is": "an H on metal", "neighbours_(and_how_many_O_each_metal_has)": "Zn at 1.59 Å (3 O), Zn at 1.78 Å (3 O); nearest O at 2.58 and 2.63 Å", "C_Q_MHz": {"r²SCAN": 0.053, "LAK": 0.055, "HSE06": 0.055}, "η": {"r²SCAN": 0.59, "LAK": 0.59, "HSE06": 0.61}}, {"nucleus": "¹⁷O of atom 102", "is": "the most changed O within 4 Å", "neighbours_(and_how_many_O_each_metal_has)": "Zn at 1.93 Å (4 O), Zn at 1.97 Å (3 O), In at 2.21 Å (5 O), In at 2.49 Å (5 O)", "from_the_defect_Å": 2.77, "in_the_perfect_film": "Zn at 1.87 Å (4 O), Zn at 2.00 Å (4 O), In at 2.23 Å (5 O), In at 2.40 Å (6 O)", "moved_from_there_Å": 0.31, "in_the_perfect_film_in_r²SCAN": {"C_Q_MHz": -1.87, "η": 0.84}, "C_Q_MHz": {"r²SCAN": 2.73, "LAK": 2.56, "HSE06": 2.87}, "η": {"r²SCAN": 0.23, "LAK": 0.22, "HSE06": 0.3}}, {"nucleus": "⁶⁷Zn of atom 57", "is": "the nearest metal to an H on metal", "neighbours": "O at 1.93, 1.97 and 2.20 Å; H at 1.59 Å; nearest metal Zn at 2.78 Å", "from_the_defect_Å": 1.59, "in_the_perfect_film": "O at 1.95, 1.96, 2.00 and 2.04 Å; nearest metal Zn at 3.03 Å", "moved_from_there_Å": 0.56, "in_the_perfect_film_in_r²SCAN": {"C_Q_MHz": 25.4, "η": 0.34}, "C_Q_MHz": {"r²SCAN": 33.4, "LAK": 34.0, "HSE06": 34.0}, "η": {"r²SCAN": 0.48, "LAK": 0.48, "HSE06": 0.49}}, {"nucleus": "¹¹⁵In of atom 21", "is": "a metal with a share of the trapped electrons", "neighbours": "O at 2.18, 2.23, 2.25 and 2.60 Å; nearest metal In at 3.07 Å", "from_the_defect_Å": 1.58, "in_the_perfect_film": "O at 2.05, 2.09, 2.15, 2.19 and 2.28 Å; nearest metal Zn at 2.96 Å", "moved_from_there_Å": 0.48, "s_electrons_gained_in_r²SCAN": 0.17, "in_the_perfect_film_in_r²SCAN": {"C_Q_MHz": 185, "η": 0.68}, "C_Q_MHz": {"r²SCAN": -252, "LAK": -271, "HSE06": -270}, "η": {"r²SCAN": 0.58, "LAK": 0.54, "HSE06": 0.57}}, {"nucleus": "¹¹⁵In of atom 34", "is": "a metal with a share of the trapped electrons", "neighbours": "O at 2.10, 2.17, 2.24, 2.37 and 2.49 Å; nearest metal In at 3.07 Å", "from_the_defect_Å": 1.82, "in_the_perfect_film": "O at 2.11, 2.13, 2.18, 2.20, 2.25 and 2.40 Å; nearest metal Zn at 3.03 Å", "moved_from_there_Å": 0.31, "s_electrons_gained_in_r²SCAN": 0.06, "in_the_perfect_film_in_r²SCAN": {"C_Q_MHz": 179, "η": 0.46}, "C_Q_MHz": {"r²SCAN": -239, "LAK": -230, "HSE06": -250}, "η": {"r²SCAN": 0.77, "LAK": 0.85, "HSE06": 0.78}}], "other_atoms_within_4_Å": {"columns": "the atom (and its neighbours), its distance from the defect in Å, C_Q in MHz in the perfect film in r²SCAN, the same here in r²SCAN, LAK and HSE06, and η here in r²SCAN", "rows": ["Zn 37 (3 O and 1 H, was 4 O) 1.78 -21.1 29.8 30.5 30.6 0.62", "O 90 (In3Zn) 2.58 -2.11 -1.35 -1.24 -1.48 0.69", "O 82 (InZn2) 2.63 3.89 3.90 3.43 4.20 0.25", "O 151 (In2Zn2) 2.65 -1.38 -1.08 -1.05 -1.02 0.54", "O 79 (In3Zn, was In2Zn2) 2.68 -2.25 2.46 2.33 2.56 0.63", "In 20 (6 O) 2.73 -69 101 100 107 0.71", "O 140 (In2Zn2) 2.74 2.61 1.44 1.38 1.56 0.40", "O 92 (In2Zn2) 2.77 2.80 2.76 2.61 2.88 0.53", "O 78 (In3, was In3Zn) 2.98 2.92 4.65 4.29 4.89 0.43", "O 158 (In2Zn, was In3Zn) 3.03 2.76 3.26 3.02 3.48 0.25", "O 160 (In2Zn3) 3.18 1.30 -1.95 -1.87 -1.98 0.86", "O 117 (In2Zn2) 3.19 -2.32 1.90 -1.75 2.06 0.94", "In 16 (5 O) 3.20 -296 296 293 310 0.74", "Zn 43 (4 O) 3.23 32.9 29.4 30.0 29.7 0.05", "In 28 (6 O) 3.35 93 -164 -163 -171 0.71", "O 81 (In3Zn) 3.41 1.80 -1.17 -1.07 -1.32 0.96", "Zn 51 (4 O) 3.48 -33.8 -22.8 -23.2 -24.1 0.88", "O 124 (In2Zn, was In3Zn) 3.63 -2.46 -3.38 -3.12 -3.64 0.91", "Zn 38 (4 O) 3.69 -18.1 -20.2 -20.5 -21.0 0.66", "In 24 (6 O) 3.73 123 237 236 249 0.53", "O 145 (In3) 3.80 5.30 5.47 5.04 5.77 0.51", "O 72 (In4Zn, was In3Zn) 3.89 2.74 -1.41 -1.41 1.35 0.94", "In 25 (5 O) 3.92 -258 -201 -200 -214 0.16"]}, "run_times": ["r²SCAN ground state, with core levels and field gradients, in VASP, 2 runs (162 atoms): 546 to 774 s each on 16 vCPUs (Intel Xeon).", "LAK ground state, with core levels and field gradients, in VASP (162 atoms): 898 s on 16 vCPUs (Intel Xeon).", "HSE06 ground state, with core levels and field gradients, in VASP (162 atoms): 2,858 s on 16 vCPUs (AMD EPYC)."]}